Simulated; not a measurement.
{"material": "amorphous Si₆₀Al₄₀ oxynitride with 33% N", "family": "silicate glasses and oxynitrides", "design": {"base": "Si", "second": "Al", "second_percent": 40, "third": null, "third_percent": 0, "fourth": null, "fourth_percent": 0, "nitrogen": 33}, "nominal_atomic_percent": {"Al": 15.72, "N": 20.03, "O": 40.67, "Si": 23.58}, "method": "One cell of this glass, which learned potentials quenched from the melt and DFT then relaxed. One cell's values scatter about the glass's. Springs kept the hot anions from pairing. So fast a quench leaves more disorder than a real glass has, and the composition may really crystallise or unmix. VASP then calculated the cells in r²SCAN+rVV10 at one k-point, without spin. A cell counts as relaxed if no force is over 0.15 eV/Å. A learned potential proposes how the ions follow a strain or a field, and directions in which it slides are pinned. That can leave one cell's modulus a fifth too high. The moduli are Voigt's averages, an upper bound. Neighbours are counted within 1.32 times the cation's usual distance to its three nearest anions, and their means are over the cations. The mean bond length averages each kind of bond's median. The formation energy is from the elements' crystals and molecules, whose runs had their own cutoff and k-meshes, with no correction. The electrons' responses are plain r²SCAN's. The spectrum is of independent electrons on a finer mesh, with the empty bands raised by HSE06's shift. Tauc's line is fitted where α is 30,000 to 200,000 per cm, and no gap is given where it ends well below the cells' lowest transitions. The index is at 633 nm, from ε∞ in a finite field, with that spectrum's dispersion.", "check_against_measurements": {"summary": "Against measurements on dense films and bulk glasses of oxides and oxynitrides, this method's mean error, and its root-mean-square error in a change, were: density 1% low and 5% (45 cases); Young's modulus 18% low and 21% (29 cases); index 1% high and 3% (34 cases); dielectric constant κ 3% low and 37% (76 cases); Tauc gap 13% low and 23% (31 cases, and 1 with no value). Over amorphous materials of all sorts, they were 1% high and 2% for 50 bond lengths, and 1% high and 13% for 53 coordination numbers. No formation energy or thermal conductivity was compared.", "properties": {"density": {"bar": "met", "least_change_taken_as_resolved": "12%"}, "Young's modulus": {"bar": "missed, with an error in a change of 21% (23% among films), against a bar of 11% and 64% for predicting no change", "least_change_taken_as_resolved": "26%"}, "refractive index": {"bar": "missed, with an error in a change of 4.1% among films, against a bar of 3.5% and 19% for predicting no change", "least_change_taken_as_resolved": "7%"}, "dielectric constant κ": {"bar": "missed, with an error in a change of 37% (45% among films), against a bar of 15% and 90% for predicting no change", "least_change_taken_as_resolved": "45%"}, "Tauc gap": {"bar": "missed, with an error in a change of 23%, against a bar of 9% and 39% for predicting no change", "least_change_taken_as_resolved": "26%"}, "mean bond length": {"bar": "missed, with an error in a change of 2.7% among films, against a bar of 2% and 22% for predicting no change", "least_change_taken_as_resolved": "4%"}, "mean coordination number": {"bar": "missed, with an error in a change of 13% (15% among films), against a bar of 10% and 69% for predicting no change", "least_change_taken_as_resolved": "17%"}}}, "atoms_in_the_cell": {"Al": 16, "N": 20, "O": 42, "Si": 24}, "density_g_per_cm3": 2.914, "youngs_modulus_gpa": 144.846, "mean_coordination": 4.2, "mean_bond_length_angstrom": 1.742, "formation_energy_ev_per_atom": -2.377, "static_dielectric_constant": 7.232, "refractive_index": 1.751, "tauc_gap_ev": 5.621, "bulk_modulus_gpa": 119.468, "shear_modulus_gpa": 55.799, "electronic_dielectric_constant": 3.011, "hse06_gap_between_levels_at_gamma_ev": 4.666, "failures": [], "structure_from_the_learned_potential": {"cubic_cell_side_angstrom": 10.564, "positions_angstrom": {"Al": [[4.588, 10.452, 5.129], [3.67, 5.028, 2.996], [3.041, 5.791, 0.312], [1.281, 2.822, 10.023], [5.755, 0.916, 8.416], [6.79, 8.124, 10.016], [10.033, 2.849, 7.019], [8.983, 1.484, 9.612], [3.105, 2.701, 5.259], [8.566, 5.444, 5.993], [7.133, 3.367, 7.999], [5.786, 7.215, 2.794], [9.564, 10.062, 6.845], [5.571, 5.69, 5.411], [2.836, 7.263, 8.615], [0.905, 6.449, 5.742]], "N": [[9.966, 1.107, 7.984], [10.115, 2.827, 5.136], [8.645, 2.92, 2.587], [2.995, 3.422, 3.55], [3.209, 10.109, 0.656], [7.258, 2.018, 9.283], [3.393, 8.617, 7.6], [6.754, 1.253, 1.419], [4.775, 1.589, 9.917], [6.285, 6.349, 10.249], [8.327, 0.036, 2.844], [8.662, 7.774, 10.39], [2.063, 1.29, 9.197], [1.989, 8.774, 2.329], [0.26, 4.073, 2.467], [2.411, 2.397, 0.92], [10.072, 2.591, 0.01], [8.394, 9.271, 5.574], [0.597, 9.57, 9.98], [1.834, 6.079, 7.583]], "O": [[5.653, 8.796, 5.905], [2.334, 7.53, 10.349], [0.588, 3.665, 8.109], [4.898, 0.084, 7.05], [0.61, 6.617, 3.706], [0.982, 9.817, 7.263], [4.618, 1.73, 5.083], [6.079, 9.672, 8.863], [4.495, 10.15, 3.343], [2.932, 10.067, 5.316], [6.116, 4.739, 8.089], [1.774, 4.693, 10.008], [0.049, 6.605, 1.198], [4.478, 7.941, 1.911], [10.189, 5.967, 9.219], [1.421, 8.175, 5.311], [4.383, 6.07, 6.614], [8.812, 5.01, 4.334], [7.023, 1.751, 4.355], [6.35, 3.71, 0.581], [10.218, 0.191, 5.053], [8.69, 10.444, 10.56], [6.739, 5.883, 2.222], [4.758, 6.115, 3.901], [7.119, 6.587, 5.821], [10.113, 8.828, 3.387], [6.66, 9.055, 0.963], [8.824, 4.93, 0.64], [6.855, 8.163, 3.748], [2.318, 5.76, 2.004], [6.402, 2.135, 6.939], [3.93, 5.995, 9.248], [1.773, 1.703, 5.763], [5.839, 7.52, 8.134], [4.421, 5.124, 1.284], [9.096, 9.171, 8.255], [3.361, 3.672, 6.685], [6.059, 4.053, 5.202], [2.229, 5.462, 5.167], [9.929, 6.352, 6.404], [1.038, 1.513, 3.185], [8.56, 3.947, 7.118]], "Si": [[0.878, 5.155, 8.658], [9.448, 6.324, 0.067], [6.034, 2.485, 5.395], [9.104, 9.832, 4.124], [7.565, 10.3, 1.309], [5.138, 9.016, 7.568], [1.014, 8.244, 3.595], [6.076, 5.256, 0.928], [0.893, 0.255, 8.666], [7.097, 8.215, 5.313], [1.869, 9.015, 0.521], [9.491, 9.097, 9.8], [6.182, 2.182, 0.098], [5.533, 6.044, 8.789], [1.915, 2.724, 2.474], [3.02, 5.218, 6.561], [0.572, 1.54, 4.743], [2.292, 9.198, 6.44], [3.218, 1.16, 10.518], [7.619, 1.619, 2.853], [9.544, 3.711, 3.815], [9.511, 3.554, 1.24], [3.724, 9.342, 2.192], [0.741, 5.723, 2.344]]}}, "structure_relaxed_by_dft": {"cubic_cell_side_angstrom": 10.545, "positions_angstrom": {"Al": [[4.575, 10.44, 5.112], [3.673, 5.024, 2.993], [3.036, 5.783, 0.323], [1.274, 2.82, 9.992], [5.744, 0.937, 8.377], [6.771, 8.091, 9.974], [10.021, 2.84, 7.005], [8.96, 1.478, 9.596], [3.101, 2.702, 5.259], [8.554, 5.443, 5.991], [7.124, 3.368, 7.976], [5.776, 7.212, 2.787], [9.555, 10.044, 6.825], [5.563, 5.688, 5.406], [2.827, 7.265, 8.615], [0.897, 6.433, 5.705]], "N": [[9.943, 1.108, 7.964], [10.093, 2.813, 5.124], [8.619, 2.911, 2.58], [3.005, 3.41, 3.543], [3.203, 10.103, 0.653], [7.244, 2.028, 9.262], [3.383, 8.62, 7.596], [6.737, 1.233, 1.403], [4.76, 1.61, 9.874], [6.3, 6.302, 10.221], [8.31, 0.025, 2.83], [8.64, 7.758, 10.381], [2.054, 1.289, 9.173], [1.987, 8.768, 2.334], [0.258, 4.058, 2.465], [2.411, 2.399, 0.907], [10.056, 2.574, 0.012], [8.376, 9.26, 5.571], [0.59, 9.552, 9.965], [1.834, 6.071, 7.577]], "O": [[5.638, 8.78, 5.9], [2.325, 7.52, 10.346], [0.598, 3.651, 8.099], [4.874, 0.105, 7.017], [0.608, 6.594, 3.715], [0.97, 9.794, 7.245], [4.604, 1.731, 5.068], [6.08, 9.688, 8.826], [4.513, 10.136, 3.332], [2.916, 10.042, 5.282], [6.096, 4.728, 8.047], [1.767, 4.692, 10.003], [0.052, 6.591, 1.196], [4.458, 7.918, 1.905], [10.154, 5.945, 9.2], [1.421, 8.156, 5.303], [4.383, 6.075, 6.618], [8.794, 5.008, 4.33], [7.02, 1.74, 4.348], [6.346, 3.682, 0.629], [10.206, 0.18, 5.042], [8.66, 10.418, 10.526], [6.734, 5.875, 2.231], [4.746, 6.122, 3.902], [7.106, 6.578, 5.826], [10.083, 8.783, 3.384], [6.626, 9.016, 0.949], [8.802, 4.914, 0.644], [6.847, 8.157, 3.742], [2.317, 5.749, 2.013], [6.401, 2.129, 6.918], [3.923, 5.994, 9.245], [1.771, 1.698, 5.762], [5.83, 7.533, 8.164], [4.42, 5.119, 1.286], [9.09, 9.144, 8.227], [3.377, 3.666, 6.689], [6.033, 4.05, 5.178], [2.232, 5.439, 5.169], [9.918, 6.345, 6.405], [1.047, 1.501, 3.172], [8.553, 3.946, 7.102]], "Si": [[0.876, 5.148, 8.646], [9.423, 6.31, 0.071], [6.021, 2.48, 5.373], [9.084, 9.801, 4.114], [7.538, 10.258, 1.301], [5.122, 9.023, 7.555], [1.015, 8.226, 3.594], [6.079, 5.236, 0.936], [0.88, 0.259, 8.647], [7.084, 8.205, 5.309], [1.858, 9.011, 0.531], [9.469, 9.066, 9.776], [6.166, 2.176, 0.091], [5.52, 6.026, 8.771], [1.929, 2.714, 2.466], [3.021, 5.214, 6.572], [0.576, 1.532, 4.729], [2.286, 9.188, 6.425], [3.214, 1.166, 10.484], [7.6, 1.604, 2.835], [9.515, 3.7, 3.811], [9.493, 3.538, 1.238], [3.726, 9.334, 2.18], [0.737, 5.707, 2.346]]}}, "run_times": ["melt and quench on the learned potential PET-MAD-S 1.6 (with VASP's single points, to correct its pressure), 6 runs (99 to 102 atoms): 3,871 to 6,408 s each on 4 vCPUs (AMD EPYC, Intel Xeon).", "r²SCAN+rVV10 relaxation in VASP, 6 runs (99 to 102 atoms): 283 to 392 s each on 16 vCPUs (AMD EPYC, Intel Xeon).", "r²SCAN response to a field in VASP, 4 runs (99 to 102 atoms): 659 to 990 s each on 16 vCPUs (AMD EPYC).", "r²SCAN+rVV10 force constants in VASP, 4 runs (99 to 102 atoms): 364 to 575 s each on 16 vCPUs (AMD EPYC, Intel Xeon).", "r²SCAN+rVV10 elastic constants in VASP, 5 runs (99 to 102 atoms): 620 to 803 s each on 16 vCPUs (AMD EPYC, Intel Xeon).", "HSE06 levels in VASP, 4 runs (99 to 102 atoms): 116 to 157 s each on 16 vCPUs (AMD EPYC).", "r²SCAN optical spectrum in VASP, 4 runs (99 to 102 atoms): 361 to 1,024 s each on 16 vCPUs (AMD EPYC).", "r²SCAN+rVV10 elastic constants in VASP, with no result: 1,031 s on 16 vCPUs (AMD EPYC)."]}